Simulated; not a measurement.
{"formula": "Ca2Pd5InAl2", "space_group": "P4/mbm", "property": "plasma frequency and Fermi velocity", "method": {"name": "r²SCAN", "program": "The DFT code and BoltzTraP2 26.3.1", "known_error": "In our tests on 28 metals, its plasma frequencies missed the measured ones by 13% in the median and were mostly too high, most of all in the magnets Fe and FeSn, at 1.7 and 2.6 times the measured."}, "notes": ["BoltzTraP2 interpolated the bands from 1008 irreducible k-points. The sums over the Fermi surface are at 300 K, without spin–orbit coupling. The plasma frequency is Drude's, unscreened. All electrons are taken to have one mean free path λ, which isn't calculated. Correlations that make electrons heavier are left out."], "values": {"plasma_frequency_eV": 4.06, "rms_fermi_velocity_1e5_m_per_s": 5.57, "resistivity_times_mean_free_path_1e-16_ohm_m2": 18.4, "lowest_plasma_frequency_eV": 3.84, "highest_plasma_frequency_eV": 4.48, "resistivity_times_mean_free_path_along_best_axis_1e-16_ohm_m2": 16.2, "resistivity_times_mean_free_path_along_worst_axis_1e-16_ohm_m2": 19.7}, "structure": {"cell": {"a": 10.269, "c": 3.456}, "sites": [["Ca", "4g", 0.1762, 0.6762, 0], ["Pd", "2c", 0, 0.5, 0.5], ["Pd", "8j", 0.0636, 0.2096, 0.5], ["In", "2a", 0, 0, 0], ["Al", "4g", 0.3777, 0.8777, 0]], "relaxed_in": "r²SCAN", "starting_structure": "a calculated one from the Alexandria database"}, "ground_state": {"method": "r²SCAN", "program": "dft", "energy_above_hull_meV_per_atom": 64, "magnetic_order": "none"}, "notes_on_the_results": {"notes": ["The plasma frequency is 3.84 eV in the ab plane and 4.48 along c, with a root mean square of 4.06. On their own k-mesh, these sums have 0.37 states per eV and atom at the Fermi level.", "The resistivity times λ is 19.7 × 10⁻¹⁶ Ω m² in the ab plane and 16.2 along c, with a harmonic mean of 18.4."]}, "run_times": {"this_property": ["r²SCAN single point with band energies, 10 runs (20 atoms, 126 k-points): from 21 s (bands at 36 k-points) to 1.7 min (bands at 405 k-points) on 16 vCPUs (Intel Xeon), summing to 9.3 min.", "BoltzTraP2, band interpolation and Boltzmann transport, 5 runs (20 atoms): from 3 s (10 bands, 36 irreducible k-points) to 15 s (11 bands, 1,008 irreducible k-points) on 4 vCPUs (AMD EPYC), summing to 36 s.", "Together these used 2.5 vCPU-hours."]}}